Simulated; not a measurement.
{"formula": "PbNi(SeO3)2", "space_group": "Cmc2_1", "property": "Bader charges", "method": {"name": "r²SCAN+U (U = 2.4 eV on Ni), with Bader's analysis of the density", "program": "our DFT code", "known_error": "In our tests on over 100 crystals, our DFT code's and VASP's mean charges of an element differed by 0.01 e in the median, and by about 0.3 e at most, in perchlorates, where our DFT code's match a calculation with all the electrons."}, "notes": ["A Bader charge is not an oxidation state: in a salt it's usually smaller, and in an alloy it also counts how the atoms share the space.", "Our own script averages the atoms' charges, and gives any maximum of the density on a bond between two like atoms of a non-metal or metalloid to those atoms.", "The values leave out spin–orbit coupling.", "The remaining notes are on the crystal's structure and ground state.", "A real form can lie above another if it is made at high pressure or temperature. DFT can also misrank two forms, as r²SCAN puts rutile above anatase, and hcp Co above bcc.", "In our tests on oxides of divalent Mn or Ni, the gap in r²SCAN with a U was mostly too narrow, by up to 1.8 eV.", "With spin–orbit coupling a gap in r²SCAN+U is usually too narrow, so it needn't be nearer the real one than the gap without.", "r²SCAN+U can choose the wrong magnetic order, or give one to a crystal that really has none."], "caution": "The crystal's structure or ground state is in some doubt; see the notes after the results.", "values": {"mean_charges_e": {"Pb": 1.49, "Ni": 1.39, "Se": 2.05, "O": -1.16}, "mean_basin_volumes_Å3": {"Pb": 21.7, "Ni": 9.1, "Se": 14.8, "O": 13.9}}, "structure": {"cell": {"a": 5.479, "b": 9.211, "c": 11.519}, "sites": [["Pb", "4a", 0, 0.1727, 0], ["Ni", "4a", 0, 0.1665, 0.3164], ["Se", "4a", 0, 0.1693, 0.6607], ["Se", "4a", 0, 0.4864, 0.853], ["O", "4a", 0, 0.0633, 0.7814], ["O", "4a", 0, 0.35, 0.4208], ["O", "8b", 0.2286, 0.3962, 0.9266], ["O", "8b", 0.2477, 0.2791, 0.6849]], "relaxed_in": "r²SCAN+U (U = 2.4 eV on Ni)", "starting_structure": "a measured one from the Crystallography Open Database"}, "ground_state": {"method": "r²SCAN+U", "program": "our DFT code", "energy_above_hull_meV_per_atom": 6, "magnetic_order": "antiferromagnetic"}, "notes_on_the_results": {"notes": ["The remaining notes are on the crystal's structure and ground state.", "The crystal lies 6 meV per atom above another structure of this formula, a measured one (COD 4342415) in space group Pnma.", "The ground state's band edges weren't searched for again with spin–orbit coupling, so its gap with that may be too wide."]}, "run_times": {"this_property": ["Our DFT code, r²SCAN+U single point with Bader charges (40 atoms, 72 k-points, spin-polarised): 1.9 min on 16 vCPUs (AMD EPYC)."]}}